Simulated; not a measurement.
{"formula": "Ag2Mo2O7", "space_group": "P-1", "property": "relaxed structure and ground state", "method": {"name": "PBE0", "program": "dft", "in_general": "The crystal is relaxed with density functional theory in a plane-wave PAW code, using PBE0, a hybrid functional with a quarter of exact exchange, with spin. DFT starts from a learned potential's guess (PET-MAD or PET-OMat) where that lies near the starting structure, and from the starting structure too where the guess goes far. A few collinear magnetic orders are tried wherever a moment survives, and the relaxation keeps the starting symmetry unless such an order lowers it. All this is at 0 K, for perfectly ordered crystals, without zero-point energy, spin–orbit coupling, a Hubbard U or long-range dispersion forces. Here r²SCAN relaxes each crystal first and searches its magnetic orders. PBE0 then relaxes it again on a coarser k-mesh, and its energy is corrected to the usual mesh by the change that r²SCAN shows between the two. In HSE06, where we tested it, that leaves an error of about 2 meV per atom in an insulator, and up to 20 in a metal. Where both functionals give a crystal no moments and a gap of over 0.15 eV, and r²SCAN shows that the coarser mesh displaces its structure, that is corrected in the same way.", "caveats": ["Here k is in the reciprocal axes of the conventional cell. PBE0 is meant for wide gaps. In our tests, those that it put under 5 eV were 0.5 eV too wide on average, though ZnO's and AgCl's were a little too narrow."]}, "structure": {"cell": {"a": 6.036, "b": 9.428, "c": 7.702, "alpha": 115.07, "beta": 91.81, "gamma": 122.71}, "sites": [["Ag", "2i", 0.3569, 0.2527, 0.2772], ["Ag", "2i", 0.132, 0.7456, 0.4974], ["Mo", "2i", 0.1206, 0.7174, -0.0176], ["Mo", "2i", 0.4476, 0.3095, 0.7964], ["O", "2i", 0.2465, 0.3697, 0.958], ["O", "2i", 0.0172, 0.7167, 0.7693], ["O", "2i", 0.2392, 0.0589, 0.6625], ["O", "2i", 0.3984, 0.3664, 0.6199], ["O", "2i", 0.1811, 0.6176, 0.192], ["O", "2i", 0.2909, 0.9548, 0.1822], ["O", "2i", 0.6014, 0.2991, 0.056]], "relaxed_in": "PBE0", "starting_structure": "a measured one from the Crystallography Open Database", "before_relaxation": {"space_group": "P-1", "cell": {"a": 6.095, "b": 7.501, "c": 7.681, "alpha": 110.4, "beta": 93.3, "gamma": 113.5}, "sites": [["Ag", "2i", 0.2155, 0.2216, 0.2331], ["Ag", "2i", 0.2273, 0.7375, 0.5378], ["Mo", "2i", 0.2421, 0.7284, 0.0444], ["Mo", "2i", 0.3292, 0.3298, 0.7517], ["O", "2i", 0.0767, 0.3845, 0.8954], ["O", "2i", 0.1474, 0.7607, 0.8422], ["O", "2i", 0.1593, 0.0566, 0.6684], ["O", "2i", 0.2477, 0.4015, 0.5714], ["O", "2i", 0.3591, 0.6328, 0.2653], ["O", "2i", 0.3736, 0.9849, 0.2223], ["O", "2i", 0.4912, 0.3297, 0.03]]}}, "values": {"volume_Å3_per_atom": 14.27, "density_g_per_cm3": 5.5, "formation_energy_eV_per_atom": -1.446, "band_gap_eV": 4.17, "least_direct_gap_eV": 4.21, "magnetic_order": "none"}, "measured": ["The calculation began from the structure of COD 4027813 (Journal of the Chemical Society. Dalton Transactions, Inorganic Chemistry, page 1316, 1976)."], "notes_on_the_results": {"notes": ["Relaxed Ag₂Mo₂O₇: space group P-1, 22 atoms in the primitive cell, 14.27 Å³ per atom, 5.50 g/cm³", "Neighbours: Ag1 has 5 O at 2.32 to 2.74 Å [1 more O at 3.27 Å]. Ag2 has 4 O (3 at 2.26 to 2.34 and 1 at 2.75 Å) [AgO₄, with angles of 81 to 149°; 1 more O at 3.02 Å]. Mo1 has 6 O (3 at 1.71 to 1.79 and 3 at 2.05 to 2.29 Å) [MoO₆ octahedron, uneven bonds, angles 71 to 105°]. Mo2 has 6 O (4 at 1.69 to 1.94 and 2 at 2.24 Å) [MoO₆ octahedron, uneven bonds, angles 73 to 104°]. O1 has 3 Mo (1 at 1.89, 1 at 2.05 and 1 at 2.24 Å). O2 has 1 Mo at 1.73 Å and 2 Ag at 2.30 and 2.46 Å. O3 and O6 have 1 Mo at 1.69 to 1.71 Å and 1 Ag at 2.34 to 2.37 Å (Mo–O–Ag 142 to 157°). O4 has 1 Mo at 1.73 Å and 3 Ag (1 at 2.33, 1 at 2.74 and 1 at 2.75 Å). O5 has 3 Mo (1 at 1.94, 1 at 2.26 and 1 at 2.29 Å) and 1 Ag at 2.26 Å. O7 has 2 Mo at 1.79 and 2.24 Å and 1 Ag at 2.32 Å. The shortest Mo–Mo distance is 3.25 Å, Ag–Ag 3.47 Å and Ag–Mo 3.55 Å.", "DFT ends in this structure both from the starting structure and from a learned potential's guess. Those two relaxations were in r²SCAN, from whose result PBE0 went on.", "Formation energy: −1.446 eV per atom, from fcc Ag (space group Fm-3m), bcc Mo (space group Im-3m) and O₂ molecules.", "Magnetism: no moments.", "r²SCAN had relaxed the crystal to 13.29 Å³ per atom.", "Band gap (PBE0): 4.17 eV, indirect, from a point near k = (−0.47, 0.44, 0.24) to the zone-boundary point k = (0.5, 0, −0.5). The least direct gap is 4.21 eV, at a point near k = (0.45, −0.96, 0.37). On this structure r²SCAN's gap is 2.30 eV, and its least direct gap is 2.34 eV. Here k is in the reciprocal axes of the conventional cell. PBE0 is meant for wide gaps. In our tests, those that it put under 5 eV were 0.5 eV too wide on average, though ZnO's and AgCl's were a little too narrow."]}, "run_times": {"this_calculation": ["The learned potential PET-MAD, first guess at the structure, which DFT may not use (22 atoms): 15 s on 4 vCPUs (AMD EPYC).", "r²SCAN single point, 4 runs (22 atoms): from 8 s (3×3×3 k-mesh) to 27 s (150 k-points) on 4 vCPUs (AMD EPYC), summing to 71 s.", "r²SCAN single point (22 atoms, 140 k-points): 21 s on 16 vCPUs (Intel Xeon).", "r²SCAN relaxation, 2 runs (22 atoms): 8 s (24 k-points, 8 steps) and 38 s (36 k-points, 10 steps) on 16 vCPUs.", "PBE0 relaxation, 2 runs (22 atoms, 3×3×3 k-mesh): 39 s (2 steps) and 7.6 min (22 steps) on 16 vCPUs.", "r²SCAN single point with band energies, 3 runs (22 atoms, 36 k-points): from 7 s (bands at 30 k-points) to 36 s (bands at 68 k-points) on 16 vCPUs, summing to 55 s.", "PBE0 single point with band energies (22 atoms, 36 k-points, bands at 5 k-points): 60 s on 16 vCPUs (Intel Xeon).", "Together these used 3.1 vCPU-hours."]}}